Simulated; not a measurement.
{"formula": "Ca2AuSb", "space_group": "Fm-3m", "property": "spin–orbit splittings at the band edges", "method": {"name": "r²SCAN with spin–orbit coupling", "program": "dft", "known_error": "In our tests on 11 semiconductors with no atom heavier than tellurium, r²SCAN's split-off energies were typically 5% under the measured ones (in Carrier and Wei, arXiv:cond-mat/0403409), while its gaps are usually too narrow, and its spin splittings have had only one test against measurement (Sakano et al., arXiv:1205.3005)."}, "notes": ["The bands, and so the gap, were made self-consistent with spin–orbit coupling, with no atom moved.", "The crystal has an inversion, which with time reversal keeps every level twofold, so no band's spins are split.", "The remaining notes are on the crystal's structure and ground state.", "The ground state's two gaps alone don't show whether spin–orbit coupling has inverted the bands.", "Without spin–orbit coupling, a narrow gap in r²SCAN+rVV10 of a compound of Sb, Te, Hg or Tl can be too wide as well as too narrow.", "With spin–orbit coupling a gap in r²SCAN+rVV10 is usually too narrow, unless the bands are inverted, so it needn't be nearer the real one than the gap without."], "caution": "Some of these results are doubtful; see the notes after them.", "structure": {"cell": {"a": 7.446}, "sites": [["Ca", "8c", 0.25, 0.25, 0.25], ["Au", "4a", 0, 0, 0], ["Sb", "4b", 0.5, 0.5, 0.5]], "relaxed_in": "r²SCAN+rVV10", "starting_structure": "a calculated one from the Open Quantum Materials Database"}, "values": {"r²SCAN_gap_without_the_coupling_eV": 0.48, "r²SCAN_gap_with_the_coupling_eV": 0.11, "valence_top_at": "L", "conduction_bottom_at": "L", "valence_spin_splitting_meV": 0, "valence_spin_splitting_coefficient_α_eV_Å": 0, "conduction_spin_splitting_meV": 0, "conduction_spin_splitting_coefficient_α_eV_Å": 0}, "ground_state": {"method": "r²SCAN+rVV10", "program": "dft", "energy_above_hull_meV_per_atom": 43, "magnetic_order": "none"}, "notes_on_the_results": {"notes": ["In so narrow a gap the coupling may have inverted the bands, which this calculation doesn't check.", "Without the coupling, neither edge is a threefold level that lies clear of the other bands, so no split-off energy is given.", "The remaining notes are on the crystal's structure and ground state.", "Another structure of this formula, one from our own calculations in space group P2_1/m, lies 42 meV per atom below the crystal."]}, "run_times": {"this_property": ["r²SCAN single point, 2 runs (4 atoms): 5 s (5×5×5 k-mesh) and 6 s (7×7×7 k-mesh) on 4 vCPUs (AMD EPYC).", "r²SCAN single point with band energies, 4 runs (4 atoms, 6×6×6 k-mesh): from 6 s (bands at 18 k-points) to 7 s (bands at 21 k-points) on 4 vCPUs (AMD EPYC), summing to 26 s.", "r²SCAN+SOC single point with band energies (4 atoms, 5×5×5 k-mesh, with a search for the band edges over many further k-points): 7 s on 16 vCPUs (AMD EPYC).", "Together these used 4.3 vCPU-minutes."]}}